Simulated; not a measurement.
{"formula": "Sc2CoPd", "space_group": "P4/mmm", "property": "Bader charges", "method": {"name": "r²SCAN, with Bader's analysis of the density", "program": "our DFT code", "known_error": "In our tests on over 100 crystals, our DFT code's and VASP's mean charges of an element differed by 0.01 e in the median, and by about 0.3 e at most, in perchlorates, where our DFT code's match a calculation with all the electrons."}, "notes": ["A Bader charge is not an oxidation state: in a salt it's usually smaller, and in an alloy it also counts how the atoms share the space.", "Our own script averages the atoms' charges, and gives any maximum of the density on a bond between two like atoms of a non-metal or metalloid to those atoms.", "Electrons between the atoms, as in an electride, count as an atom's unless the density has a maximum there.", "The remaining notes are on the crystal's structure and ground state.", "r²SCAN can give a metal moments that are too large, or that the real one lacks, and can choose the wrong order."], "caution": "The crystal's structure or ground state is in some doubt; see the notes after the results.", "structure": {"cell": {"a": 3.226, "c": 6.434}, "sites": [["Sc", "2g", 0, 0, 0.2369], ["Co", "1c", 0.5, 0.5, 0], ["Pd", "1d", 0.5, 0.5, 0.5]], "relaxed_in": "r²SCAN", "starting_structure": "a calculated one from the Alexandria database"}, "values": {"mean_charges_e": {"Sc": 1.51, "Co": -1.47, "Pd": -1.54}, "mean_basin_volumes_Å3": {"Sc": 10.8, "Co": 21.0, "Pd": 24.2}}, "ground_state": {"method": "r²SCAN", "program": "our DFT code", "energy_above_hull_meV_per_atom": 0, "magnetic_order": "ferromagnetic"}, "notes_on_the_results": {"notes": ["The remaining notes are on the crystal's structure and ground state.", "Learned potentials relaxed some other structures of this formula and put them higher, and DFT didn't calculate them, so one may still be lower."]}, "run_times": {"this_property": ["Our DFT code, r²SCAN single point with Bader charges (4 atoms, 3,600 k-points, spin-polarised): 77 s on 4 vCPUs (AMD EPYC)."]}}